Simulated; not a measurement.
{"formula": "Lu2O2S", "space_group": "P-3m1", "property": "relaxed structure and formation energy", "method": {"name": "r²SCAN", "program": "dft", "known_error": "On oxides and halides in our tests, it missed measured formation enthalpies by 0.07 eV per atom and volumes by 1% on average. Its competing phases and elements may have used any of our builds. Put on one zero, their energies agreed within 0.13 meV per atom in nine of ten, but about one magnetic run in fifty ended in another state."}, "notes": ["A learned potential took the relaxation's first steps, and DFT finished it. No distortion of lower symmetry was looked for, except any that an order of spins or orbitals brings, so the crystal may be unstable against one.", "The hull is built from a list of measured and predicted phases of these elements, in the same method. Most of those were relaxed by a learned potential and then loosely by DFT, which in a few left the potential's cell as it was.", "The formation energy is relative to hcp Lu (ferromagnetic in r²SCAN, unlike the real metal; the moments lower that metal by about 25 meV per Lu atom), O₂ molecules and orthorhombic S₈.", "The gap in r²SCAN is typically 20 to 30% too narrow, by our tests."], "caution": "Some of these results are doubtful; see the notes after them.", "structure": {"cell": {"a": 3.699, "c": 6.479}, "sites": [["Lu", "2d", "1/3", "2/3", 0.283], ["O", "2d", "1/3", "2/3", 0.6294], ["S", "1a", 0, 0, 0]], "relaxed_in": "r²SCAN", "before_relaxation": {"source": "a calculated one from the Materials Project", "space_group": "P-3m1", "cell": {"a": 3.673, "c": 6.44}, "sites": [["Lu", "2d", "1/3", "2/3", 0.2845], ["O", "2d", "1/3", "2/3", 0.6293], ["S", "1a", 0, 0, 0]]}}, "values": {"formation_energy_eV_per_atom": -3.457, "energy_above_hull_meV_per_atom": 0, "cohesive_energy_eV_per_atom": 6.92, "band_gap_eV": 3.48, "gap_is_direct": false, "least_direct_gap_eV": 3.57, "density_g_per_cm3": 8.95, "volume_Å3_per_atom": 15.36, "magnetic_order": "none", "dimensions_of_bonding": 3, "is_polar": false, "nearest_neighbours_Å": {"Lu–O": 2.21, "Lu–S": 2.81}, "neighbours": {"Lu": "4 O (3 at 2.21 and 1 at 2.24 Å) and 3 S at 2.81 Å", "O": "4 Lu (3 at 2.21 and 1 at 2.24 Å)", "S": "6 Lu at 2.81 Å"}, "shortest_distances_of_other_pairs_Å": {"Lu–Lu": 3.53}, "lowest_mixture_of_other_formulas": [{"formula": "Lu2O3", "space_group": "Ia-3", "share_of_atoms": 0.5, "formation_energy_eV_per_atom": -3.86, "structure_is_from": "the Materials Project"}, {"formula": "Lu2OS2", "space_group": "Pnma", "share_of_atoms": 0.5, "formation_energy_eV_per_atom": -2.863, "structure_is_by_analogy": true}], "energy_above_that_mixture_meV_per_atom": -96}, "measured": ["The measured optical gap is 4.48 eV, at an unstated temperature, by diffuse reflectance, on a powder, taken here to be of the form with space group P-3m1 (Fonseca et al., ACS Omega, 2025).", "Measured: band gap 4.48 eV (powder, diffuse reflectance).", "Measured: density 8.9 g/cm³.", "Measured: density 9.02 g/cm³ (hexagonal)."], "notes_on_the_results": {"notes": ["Through its 4 O and 3 S, Lu shares edges with 12 Lu, and corners with 3 Lu.", "Another structure of this formula, one built by analogy with a form of Sc₂O₂S, in space group P6_3/mmc, lies 4 meV per atom above the crystal, which counts as a tie, and has nearly the same volume.", "The relaxed crystal is itself among the listed phases, one from the Materials Project, and the Materials Project or the COD lists a sample in its space group.", "No moments survive from a start with parallel spins.", "The band gap is indirect, from A to K. The least direct gap lies at Γ."]}, "run_times": {"relaxation_and_ground_state": ["r²SCAN single point, 2 runs (5 atoms): 7 s (144 k-points, spin-polarised) and 7 s (576 k-points) on 4 vCPUs (AMD EPYC).", "r²SCAN relaxation (5 atoms, 144 k-points, 5 steps): 6 s on 4 vCPUs (AMD EPYC).", "r²SCAN single point with band energies, 4 runs (5 atoms, 144 k-points): from 5 s (bands at 29 k-points) to 6 s (bands at 126 k-points) on 4 vCPUs (AMD EPYC), summing to 21 s.", "Together these used 2.7 vCPU-minutes."]}}